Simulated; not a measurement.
{"formula": "Zn2GeSiN4", "space_group": "I-4", "property": "point defect", "of": {"defect": "P on Si's site"}, "method": {"name": "DD-RSH-CAM supercell at one k-point, with the atoms held where r²SCAN left them after a search in PBEsol, and corrected for its size", "program": "VASP 6.6.1, with our DFT code for the band gap and the permittivities, and pydefect 0.10.1 for the correction", "known_error": "Seventeen donors' levels were 0.19 eV from measured ones on average, but the six deeper than 0.1 eV were 0.4 off and the worst 1.7."}, "notes": ["Charges from +1 to −1 were calculated, in a supercell of 80 atoms whose images lie 9.6 Å apart. There, at one mean-value k-point, away from Γ, VASP relaxed ten defect structures with PBEsol, and then, with r²SCAN, the best at each charge that the defect held. A relaxation stops, often at its first step in the second functional, once it is predicted to gain under 4 meV more in the first or 8 meV in the second, and that gain is counted. One that runs out of steps may have up to 50 meV left. The size correction (after Kumagai and Oba) uses a static permittivity of 9.5 to 9.8 by axis.", "Only the nearest neighbours are listed, so longer bonds may be left out.", "A shallow level's depth isn't the hybrid's own, since the model takes its mass and permittivity from the study in r²SCAN.", "The remaining notes are on the crystal's structure and ground state.", "The gap in r²SCAN is typically 20 to 30% too narrow, by our tests."], "caution": "Some of these results are doubtful; see the notes after them.", "structure": {"cell": {"a": 4.496, "c": 8.515}, "sites": [["Zn", "2a", 0, 0, 0], ["Zn", "2c", 0, 0.5, 0.25], ["Ge", "2b", 0, 0, 0.5], ["Si", "2d", 0, 0.5, 0.75], ["N", "8g", 0.2059, 0.2607, 0.6299]], "relaxed_in": "r²SCAN", "starting_structure": "a calculated one from the Open Quantum Materials Database"}, "values": {"host_band_gap_eV": 4.59, "stable_charges": [1, 0], "transition_levels": [{"charges": "+1/0", "above_valence_band_eV": 4.55, "below_conduction_band_eV": 0.04, "kind": "shallow donor"}]}, "ground_state": {"method": "r²SCAN", "program": "our DFT code", "energy_above_hull_meV_per_atom": 9, "magnetic_order": "none"}, "notes_on_the_results": {"notes": ["VASP then ran DD-RSH-CAM on two of the defect's structures and on the perfect cell, with the atoms held. Those are the states that were stable in r²SCAN or might become so, and the hybrid hasn't tested any other charge. The valence-band top is the perfect cell's highest level, moved by r²SCAN's step from its k-point to the true top, and the gap of 4.6 eV is DD-RSH-CAM's by our DFT code. DD-RSH-CAM's share of exact exchange falls from 100% at short range to 19% at long range, which is the inverse of the crystal's electronic permittivity, and is half way between at 0.3 Å.", "As the Fermi level rises through the gap, the defect's charge goes from +1 to 0. (+1/0) is shallow: no deeper state of its electron was found, and a hydrogen-like model with a calculated band mass of 0.27 free-electron masses binds it by roughly 0.04 eV. No negative state was found to be stable in the gap.", "Counting from the valence-band top, the study from r²SCAN's energies, in HSE06's gap of 4.0 eV, has (+1/0) shallow, about 0.04 eV from the conduction-band bottom by a hydrogen-like model.", "At a charge of +1, it has 4 N at 1.67 Å, where Si had 4 N at 1.75 Å.", "In DD-RSH-CAM some of the charge is in a band at a charge of 0, so that state is left out.", "At a charge of −1 the extra electrons spread widely from each of the search's usual starting structures that settled in PBEsol, whose conduction band lies too low. So three distorted starting structures were relaxed again at a k-point where that band lies 0.95 eV higher. The lowest structure that kept those electrons localised was relaxed in r²SCAN at the usual k-point, and kept them there too.", "These further numbers aren't settled. A state at a charge of 0 isn't counted, since some of the charge is in a band. If it is counted, then by DD-RSH-CAM's own states, at +1 and 0, (+1/0) lies 0.23 eV inside the conduction band. The energy of so spread an electron depends on the cell. At its one k-point, the perfect crystal's lowest empty level lies 0.84 eV above the conduction-band bottom, and the electron gains up to 0.36 eV by exchange with itself.", "Another form of this crystal is 4 meV per atom lower, so this one may be unstable to a distortion that this supercell can't hold."]}, "run_times": {"this_property": ["Our DFT code, r²SCAN DFPT permittivity and Born charges with their ground state (8 atoms, 5×5×5 k-mesh, further k-points of its own for the field's response): 27 s on 4 vCPUs (AMD EPYC).", "Our DFT code, RPA@r²SCAN dielectric matrix at one q-point with its ground state (8 atoms, 9 k-points, 772 empty bands, 150 eV screening cutoff): 15 s on 4 vCPUs (AMD EPYC).", "Our DFT code, DD-RSH-CAM single point (8 atoms, 75 k-points): 12 s on 16 vCPUs (AMD EPYC).", "Our DFT code, DD-RSH-CAM's screened stand-in single point with band energies (8 atoms, 75 k-points, bands at 3 k-points): 29 s on 16 vCPUs (AMD EPYC).", "Our DFT code, r²SCAN single point (8 atoms, 5×5×5 k-mesh): 5 s on 4 vCPUs (AMD EPYC).", "Our DFT code, HSE06 single point with band energies (8 atoms, 75 k-points, bands at 3 k-points): 25 s on 16 vCPUs (AMD EPYC).", "Our DFT code, r²SCAN single point with band energies (8 atoms, 245 k-points, bands at 4 k-points): 7 s on 4 vCPUs (AMD EPYC).", "Our DFT code, r²SCAN DFPT Γ-point phonons, permittivity and Born charges with their ground state (8 atoms, 5×5×5 k-mesh, further k-points of its own for the field's response): 21 s on 16 vCPUs (Intel Xeon).", "pydefect, finite-size charge corrections, 14 runs: 2 to 5 s each on 4 vCPUs (AMD EPYC), summing to 36 s.", "Its runs, timed or not, include those on the perfect crystal, and the semilocal search for the defect's structures."]}}